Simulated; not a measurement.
{"material": "amorphous SiO₂/largely crystalline HfO₂ with an oxide layer of 75% Nb and 25% Ga", "family": "dipole layers between amorphous silica and largely crystalline hafnia", "design": {"dopant": "Ga", "codopant": "Nb", "share": 75}, "added_cations_1e14_per_cm2": {"Ga": 1.81, "Nb": 5.44}, "method": "Learned potentials made this structure. NEP89 quenched the two films, and PET-MAD relaxed them, and then, with every mass set to 25 u, melted the middle of the stack at 5000 K, held it at 3200 K for 4.5 ps, cooled it to 1400 K in 9 ps and then to 100 K, and relaxed it. r²SCAN at 500 eV (PAW, Γ point, dipole correction) then relaxed it for up to 12 steps, towards 0.12 eV/Å. Atoms tagged 0 stayed where the potentials put them, and those tagged 2 moved as one body. The undoped stacks' and crystalline oxides' values were calculated beforehand in the DFT code, with the same PAW files. A threshold shift is the vacuum step of a blank, which is the same stack with a layer of HfO₂, less this stack's.", "check_against_measurements": "This method missed its check: for six elements, differences between mean shifts were 0.32 V off, where 0.25 was allowed and predicting no change gives 0.44. That supports a large change's direction, and not its size. The other quantities are unchecked. No measured shift was compared for Ga. No measured shift was compared for Nb.", "limits": "There is no silicon channel, gate metal or fixed charge, and the layer was put at the interface by hand. The potentials have no explicit long-range electrostatics. PET-MAD's energies favour large dipoles more than r²SCAN's do, so it probably exaggerates differences between layers. The slab's free faces can set its gap. The melt's height is fixed by an assumed volume for each oxide, which the added thickness mostly repeats.", "note": "This is one small glass. Its step scatters from glass to glass by 0.6 to 1.2 V, depending on the layer, so only the mean of many is a prediction. A state's shares are as the DFT code divides it among the atoms, and another division would give other shares.", "zero_of_the_shifts": "The blank only adds HfO₂ to HfO₂, which should shift nothing, yet its vacuum step lies 0.26 ± 0.05 V from that of the stack with no layer, for an unknown cause. So the zero of these shifts is unsure by about that much, and those from the blank were mostly more negative than the measured ones. This layer's mean shift is negative from the blank and positive from the stack with no layer, so the calculation doesn't show which way it moves a threshold.", "threshold_shift_of_all_cells_V": {"mean": -0.053, "standard_error": 0.064, "cells": 125, "mean_from_the_stack_with_no_layer": 0.201}, "r2SCAN": {"vacuum_step_hafnia_less_silica_eV": 0.029, "slab_gap_eV": 2.952, "highest_filled_state_shares": {"O": 0.95, "Si": 0.0, "Hf": 0.04, "Nb": 0.0, "Ga": 0.0}, "lowest_empty_state_shares": {"O": 0.49, "Si": 0.07, "Hf": 0.02, "Nb": 0.05, "Ga": 0.37}, "threshold_shift_V": -1.381, "largest_force_left_eV_per_angstrom": 0.075, "dopants": {"Ga": {"effective_coordination_number": 3.54, "oxygen_bond_angstrom": 1.826, "share_of_its_oxygens_on_Si": 0.75, "share_of_its_oxygens_on_Hf": 0.25}, "Nb": {"effective_coordination_number": 4.64, "oxygen_bond_angstrom": 1.913, "share_of_its_oxygens_on_Si": 0.08, "share_of_its_oxygens_on_Hf": 0.77}}, "Si_O_Si_bridges": 44, "oxygens_on_one_Si": 8, "O_O_bonds": 0}, "structure_from_the_learned_potentials": {"cell_angstrom": [10.5, 10.5, 29.0], "elements": "O O O O Si O O Si O Si O Si O O O O O Si Si O O Si Si Si O Si O O O Si O O O Si Si O O O Si O Si O O Si O Si O O Si O O O O O Si O O O O O O Si O Si Si O O O Si O O Si O O Hf O O O O O Hf O Hf Hf O O O Hf Hf O Hf Hf O O Hf Hf O O O O O O O O O Hf O O Hf Hf O O O O O O O Hf O O O Hf Hf Hf O Hf Hf O O O Hf O O O Hf O O O Hf O Hf O Hf O O Nb Ga Nb O Ga O O O O O Nb O O O Nb O O O O Nb O O O Nb O", "tags": "11101010110011101010101001111111010100000111000000000001100111001111000111221212221211212222211111112212122121221211212111211122221221122111212211111111111111111111111111", "positions_angstrom": [[1.245, 4.888, 16.367], [7.866, 8.033, 9.796], [9.881, 2.43, 11.916], [5.884, 2.443, 5.371], [0.776, 1.83, 11.394], [0.564, 1.267, 5.286], [7.6, 3.78, 11.386], [8.22, 1.629, 8.171], [8.894, 5.878, 8.811], [3.525, 5.545, 10.393], [4.979, 0.571, 7.136], [3.121, 4.092, 7.554], [9.483, 9.028, 11.844], [0.486, 9.187, 9.723], [1.752, 8.538, 11.98], [8.508, 2.124, 5.131], [10.45, 2.65, 15.825], [9.2, 8.319, 5.748], [1.36, 8.098, 8.88], [8.0, 7.351, 5.142], [5.717, 0.842, 9.777], [5.835, 0.018, 8.389], [8.444, 7.843, 11.355], [1.862, 1.843, 8.648], [3.276, 1.653, 5.502], [4.324, 7.841, 8.916], [8.506, 2.081, 9.674], [3.035, 4.984, 8.945], [0.822, 6.62, 9.381], [2.398, 6.477, 13.18], [10.083, 4.24, 10.252], [2.492, 5.89, 11.603], [7.012, 6.582, 7.419], [10.012, 5.818, 9.951], [3.934, 6.487, 6.041], [2.88, 8.382, 9.368], [9.583, 1.3, 7.368], [5.411, 6.386, 5.346], [4.66, 1.943, 6.321], [0.157, 7.94, 5.099], [6.974, 6.236, 5.818], [0.884, 0.332, 11.914], [3.239, 1.957, 9.577], [8.95, 3.166, 10.792], [1.915, 0.639, 7.556], [9.534, 1.0, 5.764], [1.792, 3.168, 7.686], [2.84, 7.321, 5.181], [8.152, 7.243, 8.379], [7.395, 0.229, 7.983], [2.162, 9.77, 5.296], [4.149, 7.168, 7.482], [7.429, 4.682, 5.5], [3.195, 5.057, 6.266], [1.643, 8.293, 5.678], [6.842, 0.279, 12.188], [4.637, 6.698, 10.075], [9.048, 9.944, 5.497], [7.467, 2.858, 7.413], [9.417, 6.534, 11.291], [4.279, 4.125, 10.896], [5.519, 0.51, 11.355], [4.41, 3.12, 7.41], [1.981, 0.748, 5.911], [3.546, 2.626, 11.011], [0.721, 1.747, 9.76], [5.442, 8.984, 8.731], [2.154, 2.632, 11.823], [7.337, 3.072, 5.805], [9.196, 7.953, 7.351], [1.437, 8.235, 7.275], [0.521, 9.356, 11.358], [0.317, 9.865, 15.364], [6.039, 8.463, 18.024], [2.257, 0.502, 23.473], [0.505, 6.901, 23.897], [3.694, 7.518, 13.326], [2.261, 9.749, 21.889], [2.395, 6.373, 19.115], [5.758, 9.756, 21.886], [9.256, 0.503, 23.471], [5.758, 7.229, 22.086], [9.286, 4.385, 19.786], [5.757, 0.506, 23.47], [7.49, 8.572, 20.308], [8.395, 8.743, 15.278], [5.757, 1.979, 22.08], [7.498, 2.018, 18.522], [7.509, 8.343, 22.369], [7.508, 4.461, 23.842], [5.757, 5.756, 23.474], [0.509, 3.089, 22.371], [4.009, 4.46, 23.846], [5.572, 9.006, 14.318], [7.279, 10.059, 14.03], [9.817, 4.516, 16.577], [5.759, 0.886, 18.283], [2.298, 1.559, 18.594], [9.066, 3.362, 18.071], [5.634, 5.275, 12.976], [0.508, 4.459, 23.842], [9.258, 7.224, 22.076], [3.244, 0.039, 14.094], [7.511, 6.903, 23.896], [9.356, 6.481, 15.907], [7.508, 3.093, 22.368], [2.258, 7.222, 22.083], [7.644, 0.545, 19.874], [4.006, 8.341, 22.373], [0.67, 7.45, 18.562], [7.508, 9.711, 23.844], [0.506, 9.708, 23.84], [7.684, 3.232, 20.191], [2.258, 1.972, 22.082], [9.274, 8.409, 18.088], [4.324, 8.436, 20.096], [4.005, 6.902, 23.901], [3.887, 7.955, 18.186], [9.259, 1.975, 22.082], [0.305, 8.376, 20.283], [1.138, 7.663, 16.576], [2.366, 4.437, 19.67], [4.007, 3.092, 22.371], [5.792, 7.082, 13.736], [0.57, 3.599, 20.179], [2.055, 10.492, 19.856], [2.257, 5.752, 23.475], [5.757, 4.507, 21.888], [4.007, 1.652, 23.897], [4.009, 9.71, 23.846], [7.625, 7.657, 17.006], [7.506, 1.653, 23.895], [9.255, 9.752, 21.886], [6.034, 3.338, 17.837], [5.89, 9.816, 19.757], [9.258, 4.501, 21.885], [0.507, 1.65, 23.9], [10.161, 5.677, 18.501], [9.18, 9.71, 19.777], [0.167, 0.521, 19.825], [9.257, 5.755, 23.469], [3.892, 1.634, 16.541], [0.508, 8.338, 22.368], [2.26, 4.501, 21.89], [8.695, 0.779, 17.313], [9.778, 0.946, 15.799], [5.946, 3.874, 11.985], [4.428, 0.155, 15.542], [7.301, 7.802, 12.509], [3.241, 9.296, 12.772], [7.372, 5.814, 17.798], [2.158, 8.997, 18.553], [0.968, 7.086, 13.834], [6.446, 6.569, 15.541], [3.982, 9.317, 16.713], [10.461, 7.936, 15.242], [4.848, 4.209, 15.6], [4.083, 0.578, 19.946], [8.735, 0.964, 14.328], [3.117, 4.929, 16.112], [7.946, 4.025, 15.665], [4.351, 9.941, 11.494], [2.78, 5.285, 14.201], [6.201, 0.758, 15.18], [6.476, 4.655, 16.51], [3.905, 3.265, 20.163], [4.889, 2.061, 11.837], [3.841, 6.451, 16.794], [4.096, 2.023, 18.499], [3.196, 3.911, 17.857]]}, "structure_after_r2SCAN": {"cell_angstrom": [10.5, 10.5, 29.0], "elements": "O O O O Si O O Si O Si O Si O O O O O Si Si O O Si Si Si O Si O O O Si O O O Si Si O O O Si O Si O O Si O Si O O Si O O O O O Si O O O O O O Si O Si Si O O O Si O O Si O O Hf O O O O O Hf O Hf Hf O O O Hf Hf O Hf Hf O O Hf Hf O O O O O O O O O Hf O O Hf Hf O O O O O O O Hf O O O Hf Hf Hf O Hf Hf O O O Hf O O O Hf O O O Hf O Hf O Hf O O Nb Ga Nb O Ga O O O O O Nb O O O Nb O O O O Nb O O O Nb O", "tags": "11101010110011101010101001111111010100000111000000000001100111001111000111221212221211212222211111112212122121221211212111211122221221122111212211111111111111111111111111", "positions_angstrom": [[1.699, 4.465, 16.211], [7.894, 8.033, 9.784], [9.966, 2.463, 11.913], [5.884, 2.443, 5.371], [0.834, 1.812, 11.394], [0.564, 1.267, 5.286], [7.688, 3.747, 11.38], [8.22, 1.629, 8.171], [8.891, 5.869, 8.787], [3.721, 5.438, 10.32], [4.979, 0.571, 7.136], [3.121, 4.092, 7.554], [9.502, 8.998, 11.832], [0.515, 9.138, 9.731], [1.754, 8.494, 11.991], [8.508, 2.124, 5.131], [10.904, 2.275, 15.405], [9.2, 8.319, 5.748], [1.396, 8.06, 8.882], [8.0, 7.351, 5.142], [5.714, 0.822, 9.776], [5.835, 0.018, 8.389], [8.514, 7.79, 11.306], [1.862, 1.843, 8.648], [3.276, 1.653, 5.502], [4.368, 7.815, 8.92], [8.537, 2.046, 9.674], [3.099, 4.977, 8.91], [0.855, 6.566, 9.297], [2.658, 6.12, 13.101], [10.126, 4.205, 10.166], [2.662, 5.733, 11.488], [7.012, 6.582, 7.419], [10.055, 5.781, 9.882], [3.934, 6.487, 6.041], [2.915, 8.308, 9.392], [9.583, 1.3, 7.368], [5.411, 6.386, 5.346], [4.66, 1.943, 6.321], [0.157, 7.94, 5.099], [6.974, 6.236, 5.818], [0.903, 0.313, 11.905], [3.254, 1.88, 9.545], [9.027, 3.138, 10.77], [1.915, 0.639, 7.556], [9.534, 1.0, 5.764], [1.792, 3.168, 7.686], [2.84, 7.321, 5.181], [8.152, 7.243, 8.379], [7.395, 0.229, 7.983], [2.162, 9.77, 5.296], [4.149, 7.168, 7.482], [7.429, 4.682, 5.5], [3.195, 5.057, 6.266], [1.643, 8.293, 5.678], [6.895, 0.088, 12.091], [4.78, 6.635, 10.004], [9.048, 9.944, 5.497], [7.467, 2.858, 7.413], [9.503, 6.509, 11.226], [4.423, 3.969, 10.743], [5.543, 0.365, 11.334], [4.41, 3.12, 7.41], [1.981, 0.748, 5.911], [3.615, 2.528, 10.974], [0.734, 1.737, 9.762], [5.464, 8.974, 8.702], [2.232, 2.588, 11.798], [7.337, 3.072, 5.805], [9.196, 7.953, 7.351], [1.437, 8.235, 7.275], [0.556, 9.33, 11.367], [0.714, 9.474, 14.996], [6.476, 7.994, 17.746], [2.773, -0.021, 23.167], [1.02, 6.378, 23.592], [3.828, 7.298, 13.261], [2.776, 9.226, 21.583], [2.863, 5.889, 18.798], [6.274, 9.233, 21.58], [9.772, -0.02, 23.165], [6.273, 6.706, 21.78], [9.774, 3.896, 19.491], [6.273, -0.017, 23.164], [7.998, 8.061, 19.989], [8.736, 8.355, 15.046], [6.273, 1.456, 21.774], [7.994, 1.541, 18.201], [8.024, 7.82, 22.063], [8.024, 3.937, 23.537], [6.272, 5.232, 23.168], [1.024, 2.565, 22.065], [4.524, 3.937, 23.54], [5.828, 8.743, 14.268], [7.597, 9.727, 13.82], [10.252, 4.083, 16.277], [6.245, 0.419, 17.986], [2.802, 1.16, 18.392], [9.565, 2.9, 17.751], [5.687, 5.177, 12.727], [1.023, 3.935, 23.537], [9.774, 6.701, 21.771], [3.556, -0.193, 14.014], [8.026, 6.38, 23.59], [9.744, 6.061, 15.677], [8.024, 2.57, 22.063], [2.773, 6.698, 21.777], [8.161, 0.032, 19.511], [4.522, 7.818, 22.067], [1.141, 6.961, 18.245], [8.023, 9.188, 23.538], [1.022, 9.185, 23.534], [8.197, 2.709, 19.879], [2.773, 1.448, 21.776], [9.76, 7.971, 17.749], [4.805, 7.948, 19.818], [4.521, 6.378, 23.595], [4.339, 7.505, 17.924], [9.774, 1.451, 21.776], [0.754, 7.807, 19.979], [1.563, 7.286, 16.258], [2.85, 3.968, 19.398], [4.522, 2.569, 22.065], [5.947, 6.842, 13.696], [1.067, 3.12, 19.865], [2.58, 10.037, 19.587], [2.772, 5.229, 23.169], [6.272, 3.984, 21.582], [4.522, 1.128, 23.591], [4.524, 9.187, 23.54], [8.065, 7.199, 16.762], [8.022, 1.13, 23.589], [9.77, 9.229, 21.58], [6.529, 2.871, 17.525], [6.396, 9.328, 19.465], [9.774, 3.978, 21.579], [1.023, 1.127, 23.595], [10.583, 5.227, 18.229], [9.694, 9.202, 19.491], [0.682, 0.009, 19.554], [9.773, 5.231, 23.163], [4.338, 1.342, 16.333], [1.024, 7.815, 22.062], [2.775, 3.977, 21.584], [9.173, 0.382, 16.931], [10.216, 0.572, 15.415], [6.02, 3.672, 11.93], [4.834, -0.18, 15.386], [7.388, 7.689, 12.453], [3.327, 9.069, 12.72], [7.816, 5.33, 17.513], [2.61, 8.514, 18.317], [1.185, 6.627, 13.608], [6.847, 6.164, 15.312], [4.395, 9.01, 16.594], [10.789, 7.563, 15.019], [5.291, 3.814, 15.273], [4.606, 0.11, 19.689], [9.097, 0.575, 13.994], [3.563, 4.48, 15.895], [8.39, 3.606, 15.327], [4.385, 9.78, 11.404], [3.129, 4.874, 13.983], [6.611, 0.451, 15.006], [6.927, 4.198, 16.21], [4.436, 2.826, 19.878], [4.92, 1.925, 11.846], [4.272, 6.071, 16.437], [4.619, 1.584, 18.277], [3.753, 3.517, 17.604]]}, "run_times": ["melt and quench of 2 cells with the learned potential PET-MAD, 64 runs (170 atoms): 2,083 to 6,668 s each on 4 vCPUs (AMD EPYC, Intel Xeon).", "r²SCAN relaxation, 128 runs (170 atoms): 102 to 1,479 s each on 16 vCPUs (AMD EPYC, Intel Xeon).", "HSE06 single point, 4 runs (170 atoms): 487 to 857 s each on 16 vCPUs (AMD EPYC, Intel Xeon)."]}